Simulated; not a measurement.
{"formula": "SrAg2As2", "space_group": "P4/nmm", "property": "relaxed structure and formation energy", "method": {"name": "r²SCAN", "program": "dft", "known_error": "On compounds other than oxides and halides in our tests, it missed measured formation enthalpies by 0.06 eV per atom and volumes by 1.6% on average. Its competing phases and elements may have used any of our builds. Put on one zero, their energies agreed within 0.13 meV per atom in nine of ten, but about one magnetic run in fifty ended in another state."}, "notes": ["A learned potential took the relaxation's first steps, and DFT finished it. No distortion of lower symmetry was looked for, except any that an order of spins or orbitals brings, so the crystal may be unstable against one.", "The hull is built from a list of measured and predicted phases of these elements, in the same method. Most of those were relaxed by a learned potential and then loosely by DFT, which in a few left the potential's cell as it was.", "In our tests the cohesive energies of 22 transition metals missed by 0.4 eV per atom on average, and a compound carries its elements' errors in proportion.", "The states at the Fermi level are averaged over about 0.1 eV.", "A label such as Ag1 counts that element's sites, in the structure's order.", "The formation energy is relative to fcc Sr (ferromagnetic in r²SCAN, unlike the real metal; the moments lower that metal by about 8 meV per Sr atom), fcc Ag and black As (not its usual form)."], "structure": {"origin_choice": 2, "cell": {"a": 4.449, "c": 11.242}, "sites": [["Sr", "2c", 0.25, 0.25, 0.2452], ["Ag", "2a", 0.75, 0.25, 0], ["Ag", "2c", 0.25, 0.25, 0.6335], ["As", "2b", 0.75, 0.25, 0.5], ["As", "2c", 0.25, 0.25, 0.8604]], "relaxed_in": "r²SCAN", "before_relaxation": {"source": "a calculated one from the Open Quantum Materials Database", "space_group": "P4/nmm", "origin_choice": 2, "cell": {"a": 4.455, "c": 11.222}, "sites": [["Sr", "2c", 0.25, 0.25, 0.2453], ["Ag", "2a", 0.75, 0.25, 0], ["Ag", "2c", 0.25, 0.25, 0.6342], ["As", "2b", 0.75, 0.25, 0.5], ["As", "2c", 0.25, 0.25, 0.8608]]}}, "values": {"formation_energy_eV_per_atom": -0.5, "energy_above_hull_meV_per_atom": 70, "cohesive_energy_eV_per_atom": 3.15, "band_gap_eV": 0.0, "states_at_fermi_level_per_eV_per_atom": 0.34, "unenhanced_sommerfeld_coefficient_mJ_per_K2_per_mol_of_atoms": 0.81, "density_g_per_cm3": 6.76, "volume_Å3_per_atom": 22.25, "magnetic_order": "none", "dimensions_of_bonding": 3, "is_polar": false, "nearest_neighbours_Å": {"Ag–As": 2.55, "Sr–As": 3.36}, "neighbours": {"Sr": "8 As (4 at 3.36 and 4 at 3.63 Å) and 8 Ag (4 at 3.43 and 4 at 3.54 Å) [1 more As at 4.33 Å]", "Ag1": "4 As at 2.72 Å and 4 Ag at 3.15 Å [AgAs₄ tetrahedron]", "Ag2": "5 As (1 at 2.55 and 4 at 2.68 Å)", "As1": "4 Ag at 2.68 Å and 4 Sr at 3.63 Å", "As2": "5 Ag (1 at 2.55 and 4 at 2.72 Å) and 4 Sr at 3.36 Å"}, "lowest_mixture_of_other_formulas": [{"formula": "SrAs3", "space_group": "C2/m", "share_of_atoms": 0.4, "formation_energy_eV_per_atom": -0.731, "structure_is_from": "the Materials Project"}, {"formula": "SrAgAs", "space_group": "P6_3/mmc", "share_of_atoms": 0.3, "formation_energy_eV_per_atom": -0.923, "structure_is_from": "the Materials Project"}, {"formula": "Ag", "share_of_atoms": 0.3}], "energy_above_that_mixture_meV_per_atom": 70}, "notes_on_the_results": {"notes": ["Through its 8 As, Sr shares faces with 4 Sr and 5 Ag, edges with 4 Sr and 4 Ag, and corners with 4 Sr and 12 Ag. Through its 4 As, Ag1 shares edges with 4 Sr and 4 Ag, and corners with 8 Sr and 8 Ag (Ag–As–Ag 110 to 125°). Through its 5 As, Ag2 shares faces with 5 Sr, edges with 4 Ag, and corners with 4 Sr and 8 Ag (Ag–As–Ag 112 to 125°).", "Another structure of this formula, one built by analogy with a form of BaAg₂As₂, in space group I4/mmm, lies 29 meV per atom below the crystal. That structure has a formation energy of −0.528 eV per atom and 22.2 Å³ per atom, and is listed with 5 atoms in its primitive cell. On its own mesh of k-points, that structure's gap is zero in r²SCAN.", "No lower state came from starting with parallel spins."]}, "run_times": {"relaxation_and_ground_state": ["The learned potential PET-MAD, first guess at the structure, which DFT may not use (10 atoms): 12 s on 4 vCPUs (AMD EPYC).", "r²SCAN single point, 5 runs (10 atoms): from 6 s (144 k-points, light settings) to 18 s (144 k-points, spin-polarised, light settings) on 4 vCPUs, summing to 54 s.", "r²SCAN relaxation, 2 runs (10 atoms): 11 s (196 k-points, 4 steps) and 16 s (384 k-points, 5 steps) on 16 vCPUs (Intel Xeon).", "r²SCAN single point with band energies (10 atoms, 196 k-points, bands at 121 k-points): 11 s on 16 vCPUs (Intel Xeon).", "Together these used 15 vCPU-minutes."]}}